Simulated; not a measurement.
{"formula": "KInSn2Br6", "space_group": "C2/c", "property": "relaxed structure and formation energy", "method": {"name": "r²SCAN+rVV10", "program": "dft"}, "notes": ["The values with spin–orbit coupling rest on a further run, with no atom moved. All the others leave it out.", "The hull is built from a list of measured and predicted phases of these elements, in the same method. Most of those were relaxed by a learned potential and then loosely by DFT, which in a few left the potential's cell as it was.", "A label such as Br1 counts that element's sites, in the structure's order.", "The formation energy is relative to bcc K, fcc In, grey Sn and solid Br₂.", "Our list of phases has no other structure of this formula, so none was compared.", "The gap of a halide in r²SCAN+rVV10 is typically 25 to 35% too narrow, by our tests."], "caution": "Some of these results are doubtful; see the notes after them.", "structure": {"cell": {"a": 16.831, "b": 10.92, "c": 7.968, "beta": 115.77}, "sites": [["K", "4e", 0, 0.1397, 0.25], ["In", "4e", 0, 0.6815, 0.25], ["Sn", "8f", 0.2403, 0.4472, 0.6045], ["Br", "8f", 0.1073, 0.4459, 0.1941], ["Br", "8f", 0.1704, 0.2257, 0.6215], ["Br", "8f", 0.1182, 0.1022, 0.0276]], "relaxed_in": "r²SCAN+rVV10", "before_relaxation": {"source": "a calculated one from the Alexandria database", "space_group": "C2/c", "cell": {"a": 15.871, "b": 13.123, "c": 7.957, "beta": 98.94}, "sites": [["K", "4e", 0, 0.2274, 0.25], ["In", "4e", 0, 0.5998, 0.25], ["Sn", "8f", 0.2461, 0.419, 0.4824], ["Br", "8f", 0.1163, 0.4249, 0.131], ["Br", "8f", 0.1446, 0.2426, 0.6031], ["Br", "8f", 0.148, 0.0594, 0.1936]]}}, "values": {"formation_energy_eV_per_atom": -1.015, "energy_above_hull_meV_per_atom": 53, "cohesive_energy_eV_per_atom": 2.95, "band_gap_eV": 2.44, "gap_is_direct": false, "least_direct_gap_eV": 2.5, "density_g_per_cm3": 4.39, "volume_Å3_per_atom": 32.97, "magnetic_order": "none", "formation_energy_with_spin_orbit_eV_per_atom": -1.005, "band_gap_with_spin_orbit_eV": 2.4, "least_direct_gap_with_spin_orbit_eV": 2.45, "dimensions_of_bonding": 3, "is_polar": false, "nearest_neighbours_Å": {"Sn–Br": 2.72, "K–Br": 3.21, "In–Br": 3.26}, "neighbours": {"K": "8 Br (6 at 3.21 to 3.46 and 2 at 3.92 Å)", "In": "8 Br at 3.26 to 3.58 Å", "Sn": "6 Br at 2.72 to 3.44 Å [1 more Br at 3.66 Å]", "Br1": "2 Sn at 2.88 and 3.06 Å, 2 In at 3.28 and 3.49 Å and 1 K at 3.92 Å", "Br2": "2 Sn at 2.72 and 3.38 Å, 1 K at 3.24 Å and 1 In at 3.58 Å", "Br3": "2 Sn at 2.91 and 3.44 Å, 2 K at 3.21 and 3.46 Å and 1 In at 3.26 Å"}, "lowest_mixture_of_other_formulas": [{"formula": "KSn2Br5", "space_group": "I4/mcm", "share_of_atoms": 0.48, "formation_energy_eV_per_atom": -1.143, "structure_is_from": "the Materials Project"}, {"formula": "InBr3", "space_group": "C2/m", "share_of_atoms": 0.24, "formation_energy_eV_per_atom": -1.007, "structure_is_from": "the Materials Project"}, {"formula": "KInBr3", "space_group": "P-3", "share_of_atoms": 0.2, "formation_energy_eV_per_atom": -1.383, "structure_is_from": "the Materials Project"}, {"formula": "Sn", "share_of_atoms": 0.08}], "energy_above_that_mixture_meV_per_atom": 53}, "notes_on_the_results": {"notes": ["DFT reaches this structure both by itself and after a learned potential has taken the relaxation's first steps. No distortion of lower symmetry was looked for, except any that an order of spins or orbitals brings, so the crystal may be unstable against one.", "The crystal's relaxation moved far from the starting structure.", "Through its 8 Br, In shares edges with 2 In and 4 Sn, and corners with 8 Sn. Through its 6 Br, Sn shares edges with 2 In and 3 Sn, and corners with 4 In. That count leaves out K.", "No moments survive from a start with parallel spins.", "The band gap is indirect, from a point near k = (0, 0.67, 0) to a point near k = (0.64, 0, 0.1). At their nearest, the two edges' k-points lie 0.24 Å⁻¹ apart. The least direct gap lies at a point near k = (0.81, 0, 0.05). Here k is in the reciprocal axes of the conventional cell."], "on_the_method": {"known_error": "On compounds with a large volume per atom in our tests, it missed measured formation enthalpies by 0.06 eV per atom and volumes by 1.7% on average. Its competing phases and elements may have used any of our builds. Put on one zero, their energies agreed within 0.13 meV per atom in nine of ten, but about one magnetic run in fifty ended in another state."}}, "run_times": {"relaxation_and_ground_state": ["The learned potential PET-MAD, first guess at the structure, which DFT may not use (20 atoms): 10 s on 4 vCPUs (AMD EPYC).", "r²SCAN+rVV10 single point, 2 runs (20 atoms, 12 k-points, spin-polarised): 8 to 10 s each on 16 vCPUs (Intel Xeon).", "r²SCAN+rVV10 single point (20 atoms, 12 k-points): 15 s on 4 vCPUs (Intel Xeon).", "r²SCAN+rVV10 relaxation, 6 runs (20 atoms): from 8 s (24 k-points, 2 steps) to 38 s (24 k-points, 13 steps) on 16 vCPUs (Intel Xeon), summing to 2.2 min.", "r²SCAN+rVV10 single point with band energies, 3 runs (20 atoms, 24 k-points): from 13 s (bands at 17 k-points) to 27 s (bands at 69 k-points) on 16 vCPUs (Intel Xeon), summing to 58 s.", "r²SCAN+rVV10+SOC single point with band energies (20 atoms, 12 k-points, bands at 13 k-points): 20 s on 16 vCPUs (Intel Xeon).", "Together these used 62 vCPU-minutes."]}}